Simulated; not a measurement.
{"formula": "MoSeS", "space_group": "R3m", "property": "point defect", "of": {"defect": "F on Se's site"}, "method": {"name": "HSE06 supercell at one k-point, with the atoms held where r²SCAN+rVV10 left them after a search in PBEsol, and corrected for its size", "program": "VASP 6.6.1, with our DFT code for the band gap and the permittivities, our DFT code for the step to the valence-band top, our DFT code for the search for higher spins, and pydefect 0.10.1 for the correction", "known_error": "Twenty donors' levels were 0.13 eV from measured ones on average, but the eight deeper than 0.1 eV were 0.3 off and the worst 1.2. Any check of this hybrid's levels against measurement, here or in the notes, used r²SCAN's step from the supercell's highest filled level to the valence-band top. None was repeated with the hybrid's own step, which is used here. That step is calculated in our DFT code, and is taken to be the same in VASP."}, "notes": ["Charges from +1 to −3 were calculated, in a supercell of 48 atoms whose images lie 9.8 Å apart. There, at one mean-value k-point, away from Γ, VASP relaxed 15 defect structures with PBEsol, and then, with r²SCAN+rVV10, the best at each charge that the defect held. A relaxation stops, often at its first step in the second functional, once it is predicted to gain under 4 meV more in the first or 8 meV in the second, and that gain is counted. One that runs out of steps may have up to 50 meV left. The size correction (after Kumagai and Oba) uses a static permittivity of 6.6 to 16.0 by axis.", "Only the nearest neighbours are listed, so longer bonds may be left out."], "caution": "The crystal's structure or ground state is in some doubt; see the notes after the results.", "values": {"host_band_gap_eV": 1.38, "stable_charges": [1, 0, -1], "transition_levels": [{"charges": "+1/0", "above_valence_band_eV": 0.56, "below_conduction_band_eV": 0.82}, {"charges": "0/-1", "above_valence_band_eV": 1.23, "below_conduction_band_eV": 0.14}]}, "structure": {"cell": {"a": 3.241, "c": 19.07}, "sites": [["Mo", "3a", 0, 0, 0], ["Se", "3a", 0, 0, 0.2447], ["S", "3a", 0, 0, 0.4131]], "relaxed_in": "r²SCAN+rVV10", "starting_structure": "a calculated one from the Open Quantum Materials Database"}, "ground_state": {"method": "r²SCAN+rVV10", "program": "our DFT code", "energy_above_hull_meV_per_atom": 7, "magnetic_order": "none"}, "notes_on_the_results": {"notes": ["VASP then ran HSE06 on five of the defect's structures and on the perfect cell, with the atoms held. Those are the states that were stable in r²SCAN or might become so, and the hybrid hasn't tested any other charge. The valence-band top is the perfect cell's highest level, moved by HSE06's own step from its k-point to the true top, and the gap of 1.4 eV is HSE06's by our DFT code. The step from the perfect cell's highest filled level to the valence-band top is 0.53 eV, by two HSE06 runs in our DFT code on r²SCAN+rVV10's structures: the perfect supercell at its one k-point, and the crystal's own cell on a k-mesh. Having only one k-point shifts that level, usually downwards through the exact exchange, and counting the step from it cancels that error.", "As the Fermi level rises through the gap, the defect's charge goes from +1 to 0, then −1. (+1/0) lies 0.56 eV above the valence-band top and 0.82 eV below the conduction-band bottom. (0/−1) lies 1.23 eV above the valence-band top and 0.14 eV below the conduction-band bottom.", "Counting from the valence-band top, the study from r²SCAN+rVV10's energies, in the same gap, has (+1/0) at 0.66 eV; (0/−1) at 1.17 eV.", "At a charge of +1, it has 3 Mo at 2.21 Å, where Se had 3 Mo at 2.52 Å, and lies 0.5 Å off the site. At a charge of 0, with one unpaired electron and 68% of the atoms' spin on one Mo, it has 3 Mo at 2.16 to 2.65 Å, where Se had 3 Mo at 2.52 Å, and lies 0.5 Å off the site. At a charge of −1, it has 2 Mo at 2.17 Å, where Se had 3 Mo at 2.52 Å (of which 1 Mo is now 2.91 Å away), and lies 0.5 Å off the site.", "Where a closed shell's last filled and first empty orbitals lay close in energy and were at least partly localised, our DFT code relaxed it in r²SCAN+rVV10 both without spin and as a triplet. For the charge of −1, where they lay 0.56 eV apart, the triplet lies 0.29 eV higher than the closed shell once the spread carriers have moved with the band edges (0.10 eV higher before). So the spin at −1 is unsure in r²SCAN+rVV10. Our DFT code then ran HSE06 on both spins, each held at its own structure in r²SCAN+rVV10. In HSE06 the triplet at −1 is 0.16 eV higher than the closed shell. At the closed shell's structure instead, the triplet lies 0.25 eV higher than the closed shell. No state with opposed spins and no net moment was sought.", "The remaining notes are on the crystal's structure and ground state.", "At its size, the gap in r²SCAN+rVV10 is typically 20 to 40% too narrow, by our tests, and can be under half the real one."]}, "run_times": {"this_property": ["Our DFT code, r²SCAN single point, 2 runs (3 atoms): 3 s (196 k-points) and 4 s (722 k-points) on 4 vCPUs (AMD EPYC).", "Our DFT code, r²SCAN single point with band energies, 3 runs (3 atoms): from 4 s (196 k-points, bands at 37 k-points) to 6 s (432 k-points, bands at 4 k-points) on 4 vCPUs (AMD EPYC), summing to 16 s.", "Our DFT code, HSE06 single point with band energies (3 atoms, 432 k-points, bands at 3 k-points): 39 s on 16 vCPUs (AMD EPYC).", "Our DFT code, r²SCAN DFPT Γ-point phonons, permittivity and Born charges with their ground state (3 atoms, 338 k-points, further k-points of its own for the field's response): 28 s on 4 vCPUs (AMD EPYC).", "pydefect, finite-size charge corrections, 25 runs: 2 to 3 s each on 4 vCPUs, summing to 61 s.", "Our DFT code, r²SCAN+rVV10 relaxation of a supercell's atoms, to compare its spins, 2 runs (48 atoms, 1 k-point): 77 s (2 steps) and 6.8 min (spin-polarised, 3 steps) on 4 vCPUs (Intel Xeon).", "Our DFT code, HSE06 single point of a supercell, to compare its spins, 3 runs (48 atoms, 1 k-point): from 98 s to 6.4 min (spin-polarised) on 4 vCPUs (Intel Xeon), summing to 13 min.", "Our DFT code, HSE06 single point of the perfect supercell for the step to the valence-band top (48 atoms, 1 k-point): 25 s on 16 vCPUs (Intel Xeon).", "Our DFT code, HSE06 single point with band edges for the step to the valence-band top (3 atoms, 324 k-points): 15 s on 16 vCPUs (Intel Xeon).", "Its runs, timed or not, include those on the perfect crystal, and the semilocal search for the defect's structures."]}}